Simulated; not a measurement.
{"formula": "C13H8Cu2N2O5", "space_group": "C2/c", "property": "refractive index and optical absorption", "method": {"name": "r²SCAN+rVV10 by independent particles, moved to HSE06's gap, without excitons, local fields, phonons or spin–orbit coupling", "program": "dft", "known_error": "In our tests on 54 crystals with direct gaps over 1.2 eV, it missed the refractive index measured below the gap by 3% on average, while Abbe numbers were about a quarter too high, and absorption near the edge was often only half the measured."}, "notes": ["Local fields would lower the index and the absorption most for light polarised perpendicular to its layers. In our tests on four layered semiconductors, that index less the one within the layers was 0.2 to 0.6 too high, so a large birefringence may be half the real one, and a small one many times too small or of the wrong sign.", "The onsets share the error of HSE06's gap. In our tests on 80 compounds of Cu or Ag, HSE06 missed the measured gap by 0.35 eV on average, and was usually too narrow.", "The remaining notes are on the crystal's structure and ground state.", "r²SCAN binds monovalent Cu in oxides too weakly against divalent Cu and the metal, by about 0.1 eV for each Cu atom in our test against measurement. So it makes Cu₂O unstable against CuO and Cu, though the real one is stable.", "r²SCAN+rVV10 puts Cu's and Ag's filled d levels too high, so such a compound's gap is typically 0.6 to 1.1 eV too narrow, and can close."], "structure": {"cell": {"a": 13.565, "b": 8.255, "c": 11.978, "beta": 95.89}, "sites": [["N", "8f", 0.1787, 0.0182, 0.4238], ["H", "8f", 0.0548, 0.4194, 0.435], ["H", "8f", 0.1543, 0.1317, 0.0558], ["H", "8f", 0.1744, 0.399, 0.848], ["H", "8f", 0.2166, 0.1735, 0.2997], ["Cu", "8f", 0.0603, 0.0459, 0.8262], ["C", "4e", 0, 0.1313, 0.25], ["C", "8f", 0.0962, 0.2493, 0.634], ["C", "8f", 0.1295, 0.4378, 0.4742], ["C", "8f", 0.1606, 0.3606, 0.575], ["C", "8f", 0.1961, 0.4636, 0.9254], ["C", "8f", 0.2089, 0.0553, 0.0215], ["C", "8f", 0.2429, 0.1137, 0.3775], ["O", "4e", 0, 0.2726, 0.25], ["O", "8f", 0.0135, 0.2077, 0.5846], ["O", "8f", 0.1318, 0.2034, 0.7304]], "relaxed_in": "r²SCAN+rVV10", "starting_structure": "a measured one from the Crystallography Open Database"}, "values": {"refractive_index_at_long_wavelengths": 1.78, "electronic_permittivity": 3.17, "refractive_index_at_589_nm": 1.83, "refractive_index_at_589_nm_by_polarisation": {"at 35° from c": 1.74, "along b": 1.79, "at 41° from a": 1.96}, "birefringence_at_long_wavelengths": 0.197, "birefringence_at_589_nm": 0.218, "abbe_number": 20, "onset_of_direct_absorption_at_1_per_μm_eV": 3.78, "onset_above_band_gap_eV": 0.06, "onset_of_direct_absorption_at_10_per_μm_eV": 4.33, "direct_absorption_at_589_nm_per_μm": 0, "efficiency_of_an_ideal_solar_cell_0.5_μm_thick_by_direct_absorption_percent": 0.3}, "ground_state": {"method": "r²SCAN+rVV10", "program": "dft", "energy_above_hull_meV_per_atom": 236, "magnetic_order": "none"}, "notes_on_the_results": {"notes": ["Every transition is moved up by 1.38 eV, which makes the least direct gap 3.74 eV, as in HSE06. That is also its band gap, to within 0.02 eV.", "The transition across r²SCAN+rVV10's least direct gap, at Γ, is forbidden or nearly so: its Kane energy 2|p|²/m is under 0.01 eV. The first transition at that point whose mean Kane energy is 1 eV or more lies 2.04 eV higher.", "Some polarisation reaches 1 per μm at 3.74 eV, and at 4.13 eV all of them do, a spread of 0.39 eV. The first polarisation lies nearly perpendicular to the ab plane and the last at 15° from a, 83° apart. In between, the strongest absorption falls back to 1.7 per μm, at 4.01 eV.", "Up to 11 eV, the mean ε₂, smoothed by 0.1 eV, has 5 peaks, of which the lowest in energy and the most prominent are 2.7 at 5.2 eV, 4.5 at 5.9 eV, 4.1 at 6.6 eV and 3.2 at 7.1 eV.", "The remaining notes are on the crystal's structure and ground state.", "Its volume ends 6% smaller than in the measured structure from which it began. The calculation leaves out thermal and zero-point expansion."]}, "run_times": {"this_property": ["HSE06 single point with band energies (60 atoms, 18 k-points, bands at 5 k-points): 38 s on 32 vCPUs (AMD EPYC).", "r²SCAN+rVV10 single point with independent-particle optics (60 atoms, 30 k-points, 293 bands, k·p interpolation between the k-points): 56 s on 16 vCPUs (AMD EPYC).", "r²SCAN+rVV10 single point with independent-particle optics (60 atoms, 30 k-points, 1 k-point for the optics, 80 empty bands): 40 s on 16 vCPUs (AMD EPYC).", "Together these used 46 vCPU-minutes."]}}